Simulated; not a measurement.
{"formula": "TiTe", "space_group": "Pnma", "property": "plasma frequency and Fermi velocity", "method": {"name": "r²SCAN", "program": "The DFT code and BoltzTraP2 26.3.1", "known_error": "In our tests on 28 metals, its plasma frequencies missed the measured ones by 13% in the median and were mostly too high, most of all in the magnets Fe and FeSn, at 1.7 and 2.6 times the measured."}, "notes": ["BoltzTraP2 interpolated the bands from 504 irreducible k-points. The sums over the Fermi surface are at 300 K, without spin–orbit coupling. The plasma frequency is Drude's, unscreened. All electrons are taken to have one mean free path λ, which isn't calculated. Correlations that make electrons heavier are left out.", "These are the figures of the magnetic order that is given, and can change much with that order.", "The remaining notes are on the crystal's structure and ground state.", "r²SCAN can give a metal moments that are too large, or that the real one lacks, and can choose the wrong order."], "values": {"plasma_frequency_eV": 1.05, "rms_fermi_velocity_1e5_m_per_s": 1.34, "resistivity_times_mean_free_path_1e-16_ohm_m2": 66.6, "lowest_plasma_frequency_eV": 0.64, "highest_plasma_frequency_eV": 1.29, "resistivity_times_mean_free_path_along_best_axis_1e-16_ohm_m2": 42.1, "resistivity_times_mean_free_path_along_worst_axis_1e-16_ohm_m2": 165}, "structure": {"cell": {"a": 6.81, "b": 3.855, "c": 6.85}, "sites": [["Ti", "4c", 0.0069, 0.25, 0.2], ["Te", "4c", 0.2167, 0.25, 0.581]], "relaxed_in": "r²SCAN", "starting_structure": "a calculated one from the Open Quantum Materials Database"}, "ground_state": {"method": "r²SCAN", "program": "dft", "energy_above_hull_meV_per_atom": 42, "magnetic_order": "antiferromagnetic"}, "notes_on_the_results": {"notes": ["The plasma frequency is 1.29 eV along b, 1.09 along a and 0.64 along c, with a root mean square of 1.05. On their own k-mesh, these sums have 0.53 states per eV and atom at the Fermi level.", "The resistivity times λ is 42.1 × 10⁻¹⁶ Ω m² along b, 65.6 along a and 165 along c, with a harmonic mean of 66.6."]}, "run_times": {"this_property": ["r²SCAN single point with band energies, 5 runs (8 atoms, 512 k-points, spin-polarised): from 32 s (bands at 81 k-points) to 59 s (bands at 320 k-points) on 16 vCPUs (AMD EPYC), summing to 3.9 min.", "BoltzTraP2, band interpolation and Boltzmann transport, 3 runs (8 atoms, 12 bands): from 3 s (81 irreducible k-points) to 4 s (504 irreducible k-points) on 4 vCPUs (Intel Xeon), summing to 10 s.", "Together these used 63 vCPU-minutes."]}}